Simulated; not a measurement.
{"subject": "Diffusion of one Ag adatom on Al(111) under 3% of biaxial compression", "series": ["Adatoms on Al(111) under 3% of biaxial compression, in which the adatom changes", "Ag adatoms on Al(111), under strain, in which the biaxial strain changes"], "substrate": "The cell has Al₆₄ and one adatom, in 10.95 × 10.95 Å at 60°, and is 22.4 Å high. It was cut from the fcc crystal (a = 3.990 Å in r²SCAN+rVV10), with close-packed rows along x, and its lowest 32 atoms are held. The clean slab was relaxed in each semilocal method, also from one random shake, which found nothing lower by over 0.02 eV. No other reconstruction was tried, whatever the real face does.", "method": {"r²SCAN+rVV10": "Plane-wave PAW in our DFT code, with a cutoff of 450 eV (the middle of a smooth one), 3 × 3 k-points centred on Γ, Gaussian smearing of 0.15 eV extrapolated to zero, and a dipole correction. Sites and saddles were run without spin, unless a test of each found a lower magnetic state. Each site and saddle is converged to 0.03 eV/Å on DFT's own forces, and each saddle's DFT curvature along its path is negative or nearly zero, unless a doubt says otherwise. Forces had an SCF tolerance of 1e-6 eV an atom, which is looser than the default. Each energy had the default, and the program's search for lower electronic states.", "PBEsol": "Converged in the same way at its own lattice constant (+0.6%), with a cutoff of 420 eV. Its points began at r²SCAN+rVV10's, and it had no search of its own for other sites or paths.", "RPBE": "Converged in the same way at its own lattice constant (+1.9%), with a cutoff of 420 eV. Its points began at r²SCAN+rVV10's, and it had no search of its own for other sites or paths.", "search": "The learned potential PET-MAD-S v1.6.0 and then PET-OMAD-S v1.0.0, corrected to this case's 18 r²SCAN+rVV10 points, proposed the structures. From 6 unlike places it found 2 sites and traced 1 path between sites, and 4 exchanges with one surface atom, of which DFT followed the lowest if it came within about 0.6 eV of the hops. Every energy here is DFT's, but which sites a saddle joins, and the stability of each point in other directions, rest on that corrected potential. An exchange that DFT didn't follow can still end far below the adatom's lowest site.", "left_out": "The energies have no zero-point or thermal part, and no spin–orbit coupling. The cell is neutral, and the surface has no defects but those named."}, "known_errors": ["No measurement on a strained, capped, alloyed or partly covered metal was compared. Against 87 measured barriers on flat faces, mostly of metals, r²SCAN+rVV10's median error is 26% (0.08 eV), more often too high than too low, which misses our mark of 20%. Between cases that share an adatom or a substrate and differ by over 0.1 eV, it has the right order in 169 of 186 pairs, with a mean error of 47% of the mean difference. The measurements have errors too, and those of different laboratories sometimes differ severalfold. On the 67 that all three have, the median errors are 25% in r²SCAN+rVV10, 26% in PBEsol and 19% in RPBE.", "Against 26 measured adsorption energies of metal atoms, nearly all on metals, r²SCAN+rVV10's median error is 26% (0.53 eV; always guessing the measured median gives 15%), and it binds too strongly in 21. That misses our mark of 10%.", "A harder search from other starts, begun on another potential, was made for 24 random cases of this sort. It changed none of 31 barriers by over 0.03 eV, and 2 more had a value in only one of the searches. Rearranged structures are only met by chance, and it met one over 0.1 eV below the usual search's lowest in 1 of those cases. In one its lowest site was 1.6 eV (20%) higher.", "In 15 random cases on flat metals, two more layers with a finer k-mesh and more vacuum changed barriers by a mean of 0.01 eV (2% of their mean size) and at most 0.03 eV, and adsorption energies by a mean of 0.04 eV (1% or less of their mean size) and at most 0.14 eV. In 1 case the larger cell gave no barrier. In one more the two cells' lowest sites were unlike structures, 2.8 eV apart.", "In 11 random cases on flat metals, a wider cell changed barriers by a mean of 0.01 eV (3% of their mean size) and at most 0.07 eV, and adsorption energies by a mean of 0.04 eV (1% of their mean size) and at most 0.11 eV. In one more the two cells' lowest sites were unlike structures, 1.1 eV apart."], "meanings": "An adsorption energy is from the clean slab and the free atom, and is negative where the atom binds. A barrier for hopping is the highest saddle on the lowest route that was found from the adatom's lowest site to a copy of it, less that site's energy. A structure counts as rearranged, and not as a site, if an atom of the slab has left its place, or if the adatom lies over 2 Å below where it would touch the slab from above (by covalent radii).", "energies_eV": {"barrier for hopping, in the easiest direction": {"r²SCAN+rVV10": 0.069, "PBEsol": 0.058, "RPBE": 0.061}, "adsorption energy": {"r²SCAN+rVV10": -2.208, "PBEsol": -2.337, "RPBE": -1.629}}, "agreement_between_methods": ["The barrier for hopping spans 0.011 eV among these 3 methods, or 18% of their mean size.", "The adsorption energy spans 0.708 eV among these 3 methods, or 34% of their mean size.", "They agree on the sign of each energy that more than one of them gives."], "second_code": "r²SCAN+rVV10 single points in VASP, on our DFT code's structures in that functional, at 600 eV and with its own PAW datasets, put the barrier for hopping in the easiest direction at 0.072 eV. That is +0.003 eV (+4%) from our DFT code's, and VASP's largest force on a free atom is 0.03 eV/Å.", "rates_per_second": {"about": "At 25, 100, 250 and 400 °C, for crossing one copy of that saddle from the site that its barrier counts from, by transition-state theory with no tunnelling or recrossing. Every method takes r²SCAN+rVV10's prefactors, which treat the adatom alone, on a held slab, as a quantum harmonic oscillator. The prefactors haven't been checked against measurements, and an error of 0.1 eV in a barrier changes a rate 49-fold at 25 °C and 5.6-fold at 400 °C.", "hopping, in the easiest direction": {"prefactor": "1.3e12, 1.3e12, 1.3e12, 1.3e12 (from vibrations of 1.7, 1.7 and 3.5 THz at the site, and 2.3 and 3.6 THz across the saddle)", "note": "The barrier is under 3 kT from 25 °C in r²SCAN+rVV10, PBEsol and RPBE. The motion is then no longer by separate hops, and the rate is only a scale.", "r²SCAN+rVV10": "8.8e10, 1.5e11, 2.8e11, 3.9e11", "PBEsol": "1.3e11, 2.1e11, 3.5e11, 4.7e11", "RPBE": "1.2e11, 1.9e11, 3.3e11, 4.5e11", "fastest_over_slowest": "1.5, 1.4, 1.3, 1.2"}}, "routes_in_r²SCAN+rVV10": {"barrier for hopping, in the easiest direction": "Routes of this height span the whole plane. On the corrected potential one of them has 2 moves, of 1.6 and 1.6 Å, and advances by (2.7, 0.0) Å."}, "sites_and_saddles_in_r²SCAN+rVV10": {"lowest site": {"place": "an fcc hollow (above no atom of the second layer)", "nearest_neighbours_A": "1 Al at 2.59, 2 Al at 2.60", "height_over_the_clean_slab's_outermost_atom_A": 2.01, "most_displaced_atom_of_the_slab": "Al, by 0.06 Å", "adatom's_Bader_charge_e": -0.84, "adatom's_Hirshfeld_moment_muB": 0.0, "change_in_the_work_function_eV": -0.2, "atoms_around_the_adatom_A": "Ag 0.00 0.00 0.00; Al 0.00 1.63 -2.02; Al 1.41 -0.82 -2.01; Al -1.42 -0.82 -2.01; Al 2.74 1.58 -2.01; Al -2.74 1.58 -2.01; Al 0.00 -3.18 -2.01"}, "saddle of the hop": {"energy_over_the_lowest_site_eV": 0.069, "place": "a bridge", "nearest_neighbours_A": "2 Al at 2.53, 1 Al at 2.99", "height_over_the_clean_slab's_outermost_atom_A": 2.0, "most_displaced_atom_of_the_slab": "Al, by 0.11 Å", "adatom's_Bader_charge_e": -0.73, "adatom's_Hirshfeld_moment_muB": 0.0, "change_in_the_work_function_eV": -0.18, "adatom's_rough_share_of_the_motion_along_the_path": 0.95, "atoms_around_the_adatom_A": "Ag 0.00 0.00 0.00; Al -0.74 1.25 -2.07; Al 0.71 -1.27 -2.07; Al 2.00 1.16 -1.89; Al -2.05 -1.18 -1.91; Al 0.67 3.57 -2.01; Al 3.43 -1.21 -2.01; Al -3.46 1.19 -2.00; Al -0.70 -3.59 -2.00"}, "other site 1": {"energy_over_the_lowest_site_eV": 0.008, "place": "an hcp hollow (above an atom of the second layer)", "nearest_neighbours_A": "2 Al at 2.59, 1 Al at 2.60", "height_over_the_clean_slab's_outermost_atom_A": 2.03, "most_displaced_atom_of_the_slab": "Al, by 0.05 Å", "adatom's_Bader_charge_e": -0.8, "adatom's_Hirshfeld_moment_muB": 0.0, "change_in_the_work_function_eV": -0.18, "atoms_around_the_adatom_A": "Ag 0.00 0.00 0.00; Al -1.40 0.81 -2.03; Al 1.41 0.81 -2.02; Al 0.00 -1.62 -2.03; Al -2.75 -1.59 -2.03; Al 0.00 3.18 -2.03; Al 2.75 -1.59 -2.03"}}, "clean_surface": {"work_function_eV": {"r²SCAN+rVV10": 4.14, "PBEsol": 4.13, "RPBE": 4.01}}, "free_atom": {"moment_muB": {"r²SCAN+rVV10": 1.0, "PBEsol": 1.0, "RPBE": 1.0}}, "run_times": ["r²SCAN+rVV10 relaxation of a bulk metal in our DFT code (1 atoms): 7 s on 8 vCPUs (AMD EPYC).", "r²SCAN+rVV10 relaxation of a clean slab in our DFT code (64 atoms): 68 s on 16 vCPUs (AMD EPYC).", "search for sites and paths on the learned potential PET-MAD-S v1.6.0 (65 atoms): 234 s on 8 vCPUs (Intel Xeon).", "r²SCAN+rVV10 single points that steer the search in our DFT code, 4 runs (65 atoms): 8 to 15 s each on one H100.", "search for sites and paths on the learned potential PET-OMAD-S v1.0.0, corrected to the DFT points so far, 2 runs (65 atoms): 190 to 246 s each on 8 vCPUs (AMD EPYC).", "r²SCAN+rVV10 points that settle a minimum, and its search for lower states, in our DFT code, 2 runs (65 atoms): 24 to 37 s each on one H100.", "r²SCAN+rVV10 points that settle a saddle, and its search for lower states, in our DFT code (65 atoms): 25 s on one H100.", "r²SCAN+rVV10 single point of a clean slab, with the search for lower states, in our DFT code (64 atoms): 329 s on 16 vCPUs (Intel Xeon).", "r²SCAN+rVV10 states of a free atom in our DFT code (1 atoms): 28 s on 8 vCPUs (AMD EPYC).", "r²SCAN+rVV10 single points for the adatom's vibrations in our DFT code, 2 runs (65 atoms): 14 to 15 s each on one H100.", "PBEsol relaxation of a bulk metal in our DFT code (1 atoms): 5 s on 8 vCPUs (AMD EPYC).", "PBEsol relaxation of a clean slab in our DFT code, 2 runs (64 atoms): 31 to 43 s each on 16 vCPUs (AMD EPYC, Intel Xeon).", "PBEsol single point of a clean slab, with the search for lower states, in our DFT code (64 atoms): 60 s on 16 vCPUs (AMD EPYC).", "PBEsol states of a free atom in our DFT code (1 atoms): 9 s on 8 vCPUs (AMD EPYC).", "PBEsol points that settle a minimum, and its search for lower states, in our DFT code, 2 runs (65 atoms): 17 to 21 s each on one H100.", "PBEsol points that settle a saddle, and its search for lower states, in our DFT code (65 atoms): 24 s on one H100.", "RPBE relaxation of a bulk metal in our DFT code (1 atoms): 6 s on 8 vCPUs (AMD EPYC).", "RPBE relaxation of a clean slab in our DFT code, 2 runs (64 atoms): 24 to 107 s each on 16 vCPUs (Intel Xeon).", "RPBE single point of a clean slab, with the search for lower states, in our DFT code (64 atoms): 262 s on 16 vCPUs (Intel Xeon).", "RPBE states of a free atom in our DFT code (1 atoms): 10 s on 8 vCPUs (AMD EPYC).", "RPBE points that settle a minimum, and its search for lower states, in our DFT code, 2 runs (65 atoms): 17 to 18 s each on one H100.", "RPBE points that settle a saddle, and its search for lower states, in our DFT code (65 atoms): 22 s on one H100."]}